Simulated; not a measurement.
{"property": "migration barrier of a dopant or an impurity", "host": "SiGe", "host_structure": "ordered zinc-blende", "guest": "V", "defect": "interstitial V", "charge": 0, "unpaired_electrons": 1, "choice_of_charge": "A rough first look in r²SCAN tried the charges +2, +1 and 0. This one was taken as the lowest of those over part of the gap. It needn't be the stable one at a given Fermi level.", "definition": "The highest point of the lowest path that was found on which the guest can travel without end in at least one direction, counted from the defect's lowest form (a form is a relaxed local minimum), at a fixed charge and spin. As for diffusion in equilibrium, the path needn't pass through that form, though a guest that starts there has to get out of it first. The guest may take a host atom's site while that atom stays beside it (within 3.3 Å for the lowest form, unless the path has a lower one, and about 4.7 Å on the way, or 0.3 Å more in the larger cell). It leaves out the energy to form the defect, and any trapping at others.", "method": "Plane-wave PAW DFT in our DFT code, on the host's r²SCAN lattice, with the supercell fixed and all atoms free. Forms were relaxed from many starts and joined by climbing-image elastic bands, in r²SCAN at 420 eV, in 64 sites with 2×2×2 k-points. The search then went on from its low forms and hops in 216 sites with one mean-value k-point. In all it took 113 relaxations and 32 bands in r²SCAN. r²SCAN's barrier is from single points on the deciding structures, at 520 eV with 2×2×2 k-points. HSE06's adds to each of those the change from r²SCAN to HSE06 in the 64-site cell, where both relaxed the forms and the bands. HSE06 had no search of its own. The number of unpaired electrons was held, and a path on which it changes could be lower. There is no zero-point, thermal, spin–orbit or added dispersion term.", "known_errors": "Against measured barriers of interstitials, r²SCAN missed 13 in covalent semiconductors, mostly silicon, by 0.11 eV on average (at worst 0.75 too low); 5 of H, Li and He in TiO₂, SnO₂ and In₂O₃ by 0.42 eV on average (at worst 1.15 too low); and 10 loosely measured ones, most in nitrides, by 0.43 eV on average (at worst 1.15 too low). HSE06 did about as well. None was of a halogen or in HfO₂, ZrO₂ or Al₂O₃, and a measured barrier can include trapping or be along a harder direction. The search can miss a lower form or path. A second one, with other random starts and twice the effort, moved 3 of 97 barriers by over 0.1 eV. VASP, on the same structures, came within 0.02 eV of 18 r²SCAN barriers of closed-shell defects in hosts with a gap, on average, and 0.11 at worst.", "doubts": ["Some of these results are doubtful; see the notes after them."], "migration_barrier_eV": {"r2SCAN": 1.38, "HSE06": 1.34}, "r2SCAN_barrier_is_for_travel": "in all three dimensions", "directions": {"about": "These are r²SCAN's as relaxed, and those by extent count from form A. Directions and planes are in the conventional cell, and stand for their equivalents, which together may span more dimensions than one path does. All but the lowest had a lighter search, and so are upper bounds.", "r2SCAN_barriers_by_extent_of_travel_eV": {"in all three dimensions": 1.35}}, "path": {"about": "Structures and energies here are r²SCAN's as relaxed, before the final single points, and energies count from form A. A letter stands for all of a form's copies by symmetry, and a hop may be taken either way. Up to five of the lowest forms are listed, with those on the path. Other atoms than those named may lie well off their sites.", "forms": {"A": {"r2SCAN_energy_eV": 0.0, "is": "V between the sites. Nearest to the guest are 4 Si at 2.40 to 2.51 Å and 6 Ge at 2.77 to 2.85 Å."}, "B": {"r2SCAN_energy_eV": 0.47, "is": "V between the sites. Nearest to the guest are 4 Ge at 2.46 to 2.57 Å and 6 Si at 2.74 to 2.83 Å."}}, "hops": [{"hop": 1, "between": ["A", "B"], "largest_moves": "V by 2.4 Å", "r2SCAN_energies_along_it_eV": [0.0, 0.38, 1.35, 1.24, 0.62, 0.52], "is_the_highest": true, "its_moments_or_occupations_change_on_the_way": true}], "a_sequence_of_hops_that_repeats": [1, 1], "at_the_highest_saddle": "Nearest to the guest are 3 Ge at 2.39 to 2.58 Å and 3 Si at 2.39 to 2.48 Å."}, "other_spins_with_energies_over_this_lowest_form": [{"unpaired_electrons": 5, "lowest_form_eV": {"r2SCAN": 0.08, "HSE06": 0.0}, "top_of_its_path_eV": {"r2SCAN": 0.89, "HSE06": 0.68}}, {"unpaired_electrons": 3, "lowest_form_eV": {"r2SCAN": 0.19, "HSE06": 0.09}, "top_of_its_path_eV": {"r2SCAN": 1.07, "HSE06": 0.86}}], "r2SCAN_as_relaxed_by_sites_in_the_supercell_eV": {"64": 1.37, "216": 1.35, "64, for the larger cell's form and saddle": 1.37}, "structures": {"about": "The cells are the host's r²SCAN ones. The atoms are those within 4.5 Å of the guest, in Å from it, as r²SCAN relaxed them. The saddle needn't lie beside the lowest form.", "space_group": "F-43m (216)", "conventional_cell_ang": [[5.545, 0.0, 0.0], [0.0, 5.545, 0.0], [0.0, 0.0, 5.545]], "supercell_ang": [[0.0, 0.0, 16.635], [16.635, 0.0, 0.0], [0.0, 16.635, 0.0]], "lowest_form": ["V 0.00 0.00 0.00", "Si -1.40 -1.36 1.40", "Si -1.42 1.42 -1.37", "Si 1.37 1.43 1.42", "Si 1.44 -1.46 -1.45", "Ge 2.77 -0.02 -0.02", "Ge 0.02 -0.02 -2.78", "Ge 0.02 -2.79 -0.02", "Ge 0.00 0.01 2.84", "Ge -2.85 0.01 0.00", "Ge -0.01 2.85 0.01"], "highest_saddle": ["V 0.00 0.00 0.00", "Ge 2.26 0.61 -0.48", "Si -2.06 -0.90 0.81", "Si 0.70 -1.00 -2.06", "Si 0.78 2.14 0.99", "Ge -0.57 0.65 2.37", "Ge -0.65 -2.42 -0.59", "Si -1.97 1.89 -1.87", "Ge -0.64 0.51 -3.34", "Ge -0.62 3.36 -0.50", "Ge -3.43 0.53 -0.53", "Si 3.59 -0.84 0.89", "Ge 2.14 -2.22 2.23", "Si 0.79 -0.83 3.66", "Si 0.78 -3.66 0.86"]}, "notes_on_the_results": {"doubts": ["If the spin changes on the way, to 5 unpaired electrons, the barrier in r²SCAN could be as low as 0.89 eV. The crossing between the spins wasn't calculated.", "If the spin changes on the way, to 5 unpaired electrons, the barrier in HSE06 could be as low as 0.68 eV. The crossing between the spins wasn't calculated.", "If the spin changes on the way, to 3 unpaired electrons, the barrier in r²SCAN could be as low as 1.07 eV. The crossing between the spins wasn't calculated.", "If the spin changes on the way, to 3 unpaired electrons, the barrier in HSE06 could be as low as 0.86 eV. The crossing between the spins wasn't calculated."]}, "warnings_in_any_run_including_those_set_aside": {"cutoff_below_recommended": "The cutoff of 420 eV is below the recommended 500 eV.", "changed_orbitals": "An atom's p, d or f electrons moved to other orbitals or atoms between two SCF runs.", "changed_spin": "The magnetic moment of an atom or the cell changed by 0.7 Bohr magnetons between two SCF runs.", "neb_electronic_states": "The barrier may be based on energies from two different electronic states.", "neb_end_point": "The last end point has a residual force of 0.0669 eV/Å, so the barrier from this end point is underestimated.", "gap_may_close": "At the last end point: The band gap may be spurious or overestimated because this calculation uses exact exchange with too few k-points."}, "run_times": ["a first look at one charge, with several r²SCAN relaxations side by side, in our DFT code (65 atoms): 1,346 s on 16 vCPUs (AMD EPYC).", "a stretch of the search, which is many r²SCAN relaxations and elastic bands, in our DFT code, 6 runs (65 atoms): 2,192 to 7,742 s each on 16 vCPUs (AMD EPYC, Intel Xeon).", "r²SCAN single point, in our DFT code, 10 runs (65 atoms): 29 to 108 s each on 16 vCPUs (AMD EPYC).", "a stretch of the search, which is many r²SCAN relaxations and elastic bands, in our DFT code, 3 runs (217 atoms): 2,024 to 6,482 s each on 32 vCPUs (AMD EPYC).", "r²SCAN single point, at the higher cutoff and on the finer mesh, in our DFT code, 8 runs (217 atoms): 571 to 1,299 s each on 16 vCPUs (AMD EPYC).", "relaxations in r²SCAN and then in HSE06, in our DFT code, 5 runs (65 atoms): 423 to 990 s each on 16 vCPUs (AMD EPYC).", "elastic bands in r²SCAN and then in HSE06, with their ends' relaxations, in our DFT code, 5 runs (65 atoms): 792 to 3,973 s each on 32 vCPUs (AMD EPYC, Intel Xeon).", "HSE06 single point, in our DFT code, 3 runs (65 atoms): 302 to 634 s each on 16 vCPUs (AMD EPYC)."]}